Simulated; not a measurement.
{"formula": "CrThO4(IO3)2", "space_group": "P2_12_12_1", "property": "electric field gradients and quadrupole couplings", "method": {"name": "r²SCAN", "program": "dft", "known_error": "In our tests on 74 crystals, 83 quadrupole couplings of various elements lay typically 10% from the measured ones, and within 25% four times in five, though small ones can be far off."}, "notes": ["The gradients are for atoms at rest. Vzz is the tensor's principal value of largest size. A coupling is the size of eQVzz/h, for the isotope's tabulated quadrupole moment Q (Stone, IAEA, INDC(NDS)-0833, 2021). A site's number counts its element's sites in the structure's order.", "Spin–orbit coupling is left out, which can move the gradients at and beside Th and I. In our tests it moved some heavy elements' by next to nothing, and Bi's in Bi₂Se₃ by over half.", "We haven't compared a gradient at Th with measurement, so the known error doesn't cover it.", "The remaining notes are on the crystal's structure and ground state.", "In a chromate or an alkali metal's vanadate, the gap in r²SCAN can be too wide, as four were by 15 to 23% in our tests."], "caution": "Some of these results are doubtful; see the notes after them.", "values": {"sites": {"Cr": {"Vzz_1e21_V_per_m2": 0.85, "asymmetry": 0.81, "isotope": "53Cr", "quadrupole_coupling_size_MHz": 3.07, "highest_NQR_line_MHz": 1.7}, "Th": {"Vzz_1e21_V_per_m2": 23.1, "asymmetry": 0.55, "isotope": "229Th", "quadrupole_coupling_size_MHz": 1740, "highest_NQR_line_MHz": 496}, "I1": {"Vzz_1e21_V_per_m2": -53.4, "asymmetry": 0.13, "Vzz_axis": "at 51° to its shortest bond (to O)", "isotope": "127I", "quadrupole_coupling_size_MHz": 888, "highest_NQR_line_MHz": 266}, "I2": {"Vzz_1e21_V_per_m2": -53.2, "asymmetry": 0.09, "Vzz_axis": "at 56° to its shortest bond (to O)", "isotope": "127I", "quadrupole_coupling_size_MHz": 885, "highest_NQR_line_MHz": 265}, "O1": {"Vzz_1e21_V_per_m2": 14.4, "asymmetry": 0.17, "isotope": "17O", "quadrupole_coupling_size_MHz": 8.9, "highest_NQR_line_MHz": 2.65}, "O2": {"Vzz_1e21_V_per_m2": 4.39, "asymmetry": 0.32, "isotope": "17O", "quadrupole_coupling_size_MHz": 2.72, "highest_NQR_line_MHz": 0.799}, "O3": {"Vzz_1e21_V_per_m2": 13.9, "asymmetry": 0.14, "isotope": "17O", "quadrupole_coupling_size_MHz": 8.58, "highest_NQR_line_MHz": 2.56}, "O4": {"Vzz_1e21_V_per_m2": 15.3, "asymmetry": 0.1, "isotope": "17O", "quadrupole_coupling_size_MHz": 9.45, "highest_NQR_line_MHz": 2.83}, "O5": {"Vzz_1e21_V_per_m2": 13.6, "asymmetry": 0.15, "isotope": "17O", "quadrupole_coupling_size_MHz": 8.41, "highest_NQR_line_MHz": 2.51}, "O6": {"Vzz_1e21_V_per_m2": 3.26, "asymmetry": 0.46, "isotope": "17O", "quadrupole_coupling_size_MHz": 2.02, "highest_NQR_line_MHz": 0.583}, "O7": {"Vzz_1e21_V_per_m2": 3.73, "asymmetry": 0.45, "isotope": "17O", "quadrupole_coupling_size_MHz": 2.31, "highest_NQR_line_MHz": 0.667}, "O8": {"Vzz_1e21_V_per_m2": 14.9, "asymmetry": 0.13, "isotope": "17O", "quadrupole_coupling_size_MHz": 9.25, "highest_NQR_line_MHz": 2.76}, "O9": {"Vzz_1e21_V_per_m2": 14.0, "asymmetry": 0.15, "isotope": "17O", "quadrupole_coupling_size_MHz": 8.67, "highest_NQR_line_MHz": 2.59}, "O10": {"Vzz_1e21_V_per_m2": 3.11, "asymmetry": 0.24, "isotope": "17O", "quadrupole_coupling_size_MHz": 1.92, "highest_NQR_line_MHz": 0.57}}}, "structure": {"cell": {"a": 7.5, "b": 9.347, "c": 11.989}, "sites": [["Cr", "4a", 0.1906, 0.053, 0.1978], ["Th", "4a", 0.2174, 0.5221, 0.6747], ["I", "4a", 0.1482, 0.7605, 0.9553], ["I", "4a", 0.2178, 0.232, 0.9184], ["O", "4a", 0.0121, 0.6758, 0.5744], ["O", "4a", 0.0062, 0.9757, 0.245], ["O", "4a", 0.068, 0.3515, 0.5517], ["O", "4a", 0.0813, 0.6512, 0.0724], ["O", "4a", 0.1191, 0.634, 0.8407], ["O", "4a", 0.1449, 0.974, 0.7874], ["O", "4a", 0.1579, 0.2251, 0.1835], ["O", "4a", 0.178, 0.3942, 0.9957], ["O", "4a", 0.2171, 0.3095, 0.7808], ["O", "4a", 0.2411, 0.9893, 0.0763]], "relaxed_in": "r²SCAN", "starting_structure": "a calculated one from the Materials Project"}, "ground_state": {"method": "r²SCAN", "program": "dft", "energy_above_hull_meV_per_atom": 0, "magnetic_order": "none"}, "notes_on_the_results": {"notes": ["By Löwdin's projections, I1's p orbital along the axis of Vzz holds 1.13 electrons, and the two across it 0.83 each on average; I2's p orbital along the axis of Vzz holds 1.16 electrons, and the two across it 0.83 each on average. These counts move charge from anions to cations, so they compare only between sites with like neighbours, and to about 0.03 electron. In our tests such counts followed large changes of a gradient, but not always those of about 10%.", "Where the asymmetry is near 1, Vzz's sign and axis say little."]}, "run_times": {"this_property": ["r²SCAN single point with electric field gradients (56 atoms, 48 k-points): 59 s on 16 vCPUs (AMD EPYC).", "r²SCAN single point (56 atoms, 48 k-points): 2.0 min on 16 vCPUs (Intel Xeon).", "Together these used 48 vCPU-minutes."]}}